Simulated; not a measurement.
{"title": "A matched pair for the selective deposition of Mo: Mo(NMe₂)₄, with no inhibitor, on oxidised W and on SiO₂", "precursor": "Mo(NMe₂)₄ [tetrakis(dimethylamido)molybdenum]", "co-reactant": "H₂ [hydrogen]", "series": ["Selective deposition: Mo(NMe₂)₄ [tetrakis(dimethylamido)molybdenum], with no inhibitor, on two surfaces. The first is each member in turn, and the second is amorphous SiO₂ with 4.1 OH per nm²", "Selective deposition: each precursor, with no inhibitor, on two surfaces. The first is amorphous WO₃ with 4.1 OH per nm² (a model of tungsten's native oxide), and the second is amorphous SiO₂ with 4.1 OH per nm²"], "method": "Plane-wave PAW DFT, on periodic slabs. Learned potentials quenched any glass and proposed the poses and paths, and r²SCAN+rVV10 refined the lowest, so it gives the structures, bond lengths and charges. The other functionals' energies are single points on those structures, with hybrids only where the slab has a gap. A lower pose or path may exist, and only a few sorts of first reaction were searched.", "known_errors": "Such calculations failed our test of whether they predict a measured selectivity. A kinetic rule, which we fixed beforehand, turned their energies into a call of growth on one surface, on the other, or with no selectivity. It was right for 22 of 50 published cases (44%), where always saying “no selectivity” is right for 25. Of the 25 selective cases it got 6 and had 3 backwards, and it called 9 of the other 25 selective. Where all the functionals agreed it was right for 19 of 38. On 24 further cases it got 11, as does that same guess. This tests the slabs, the energies and that rule together, and says nothing of any one energy's accuracy. The simpler comparisons of rates that are given here weren't tested themselves, and neither they nor the methods' agreement should be read as a forecast of whether or where a film grows. Each surface is one small, ideal patch, which is taken to stay as it is. A rate is that of the most reactive site that was found, however scarce, so a face with few such sites can seem as reactive as one with many. Steps, grain boundaries, dirt, later reactions, the precursor's decomposition in the gas and the growth of nuclei are left out, so a ratio of first steps' rates isn't a film's selectivity. This method's transition states missed our check against measurements: r²SCAN+rVV10 put 18 of 19, mostly of small molecules on silicon and metals, lower against the gas than experiments do, and was off by 0.38 eV on average (76% of their mean size, or 3.7 decades in a rate at 250 °C), and rev-vdW-DF2 by 0.30 eV (59%). A second check judged r²SCAN+rVV10's mean errors by pass marks that we fixed beforehand. Its measurements are mostly of small molecules, and its desorptions mostly of weakly bound ones, near 200 K. The 55 free-energy barriers to desorption from metals were 22% off, mostly too high, which passes, but is no better than guessing one value for all (rev-vdW-DF2 was 30% off, mostly too low, and misses). Without Au and Ag r²SCAN+rVV10's error is 32%, which would miss. The 31 on bare oxides and graphite were 18% off, which passes (rev-vdW-DF2 was 29% off, and misses). The 20 prefactors of desorption were 1.5 decades off, mostly too high, which only just passes, but is no better than guessing one value for all. The 16 free-energy barriers to a first reaction on metals were 26% off, mostly too low, which misses (rev-vdW-DF2 was 26% off, mostly too low, and misses). The 14 free-energy barriers to a layer's decomposition on metals were 51% off, mostly too high, which misses, and is no better than guessing one value for all (rev-vdW-DF2 was 50% off, and misses). The worst was four times too high, in a perfect layer that left its fragments no free site, and 3 more layers gave no value. The 10 chances that a precursor reacts at a collision were 4.2 decades off, too high in 8, which misses, and is no better than guessing one value for all (rev-vdW-DF2 was 4.0 decades off, too high in 8, and misses). About half of those references are our estimates from the dose that saturates a face, whereas the calculation is for its best site. The 12 chances that H₂ or CH₄ reacts at a collision with a metal were 1.6 decades off, too high in 12, which passes (rev-vdW-DF2 was 1.0 decades off, too high in 10, and passes). The 43 full layers' densities were 27% off, which misses. On metals the outcome was right for 42 of 43 molecules that react on heating, and 18 of 27 that leave whole, which misses. Another 5 of its slowest cases hadn't ended. No rate was checked for a precursor of Mo, Ru or Hf, on a native oxide, or for any precursor on a layer. The SiO₂ slab isn't in its lowest form. The values here count from the slab as it was prepared, unless they say otherwise.", "definitions": "Energies are electronic ones, in eV, with no zero-point term. A binding energy, a top and a reaction energy count from the surface and the molecule apart, and are negative where they lie lower. A reaction's top is its highest saddle, or what stands in for one, and its products may lie higher still. Its barrier is that top above the whole molecule's bound state, as it's given. No barrier was searched between that state and the gas or a path's start, so the desorption barrier is taken as the binding's size. A reaction's values are those of the site where its path was followed, and its product may lie lower at another. A table of the fastest reaction's rates takes each method's own fastest at each temperature. A star marks what is bound to the surface, and ·H a molecule or ligand that has taken up a hydrogen.", "rates": {"about": "Rates are by transition-state theory, from each named method's energies on r²SCAN+rVV10's structures, with a value for each temperature. The spread is the range of the methods' logarithms. rev-vdW-DF2 and optB88-vdW are close kin, so their agreement shows little. Gases are ideal, with their translation, rigid rotation, symmetry number and spin. Calculated vibrations are r²SCAN+rVV10's harmonic ones, of the whole molecule and of the surface's light atoms that it engages. A small imaginary one counts as real, and any under 50 cm⁻¹ is raised to that. Estimated vibrations come from a rule of ours, which turns a gas's rigid motions into soft vibrations and is fitted to calculated ones, so their prefactors are only typical ones. On 919 calculated states, most of them outside that fit, it misses the free energy's thermal part by 12% on average (about 13-fold in a rate at 280 °C), and by far more with bulky ligands, so it's shifted to match a like calculated state where there is one. Every site is taken to cover 0.2 nm², to match the calculated one, to ignore its neighbours and to trap each molecule that strikes it while it's empty. Desorption follows from that by detailed balance. “At once” marks a constant over kT/h, about 10¹³ s⁻¹, where this theory fails and no spread is given. A reaction's rate is how fast an unreacted site is converted for good, if that were its only reaction. A product can fall back until its by-product leaves, or until a further step uses it up, which is assumed to take a second. Only the time that a site spends unreacted is counted, so a rate can exceed that step's. A reaction with no barrier, whose product lies below the bound molecule, is taken straight from the gas, with no wait as that molecule, so its rate is an upper limit. The rate includes the wait for a molecule, so it can't exceed the collisions, and methods that all reach that limit may still differ on the barrier. Tunnelling, other conformers and a weakly bound molecule's free gliding are left out, so the spread isn't the whole error. These are single steps on an ideal face, and not rates of growth.", "celsius": [150, 250, 350], "pressures_Pa": {"precursor": 10, "co-reactant": 100}}, "surfaces": {"oxidised W": {"is": "amorphous WO₃ with 4.1 OH per nm² (a model of tungsten's native oxide)", "note": "This is one patch of 1.5 nm² of one glass, whose sites differ from each other and from other patches'. All of its W is W(VI), where a real native oxide has lower oxides and the metal beneath it, which can take or give electrons.", "slab's_band_edges_from_the_vacuum_eV": {"r²SCAN+rVV10": {"highest_filled": -8.19, "lowest_empty": -5.36}, "HSE06-D3(BJ)": {"highest_filled": -8.97, "lowest_empty": -5.14}}}, "SiO₂": {"is": "amorphous SiO₂ with 4.1 OH per nm²", "note": "This is one patch of 1.5 nm² of one glass, whose sites differ from each other and from other patches'. It has strained small rings, and hollows about 5 Å deep.", "slab's_band_edges_from_the_vacuum_eV": {"r²SCAN+rVV10": {"highest_filled": -8.15, "lowest_empty": -1.93}, "HSE06-D3(BJ)": {"highest_filled": -9.09, "lowest_empty": -1.75}}}}, "precursor_on_the_clean_surfaces": {"oxidised W": {"cell": "1.46 nm², 105 atoms before the gas, 1×1 k-points and 540 eV", "doubts": ["Some of these results are doubtful; see the notes after them."], "whole_molecule": {"held_by": "1 bond between its Mo and the face's O", "shortest_distances_Å": {"its Mo to the face's O": 2.24}, "bader_charge_of_the_bound_molecule_e": 0.93, "binding_energy_eV": {"r²SCAN+rVV10": -2.23, "rev-vdW-DF2": -1.93, "optB88-vdW": -2.31, "HSE06-D3(BJ)": -1.71, "spread": "0.60 eV (27%)"}, "vibrations": "calculated", "desorption": {"log10_prefactor_per_second_at_250_C": 18.9, "log10_rate_constant_per_second": {"r²SCAN+rVV10": [-5.6, -0.9, 2.2], "rev-vdW-DF2": [-2.1, 1.9, 4.6], "optB88-vdW": [-6.6, -1.7, 1.6], "HSE06-D3(BJ)": [0.6, 4.1, 6.4], "spread": [7.2, 5.8, 4.8]}}}, "fastest_reaction_by_r²SCAN+rVV10_at_250_C": {"equation": "O–H* + Mo(NMe₂)₄ → O–Mo(NMe₂)₃* + HNMe₂", "doubts": ["Some of these results are doubtful; see the notes after them."], "sort": "exchange of its NMe₂ with the face's O–H", "lengths_at_its_top_Å": {"O–H, parting": 1.06, "H–N, forming": 1.51, "Mo–O, forming": 2.12}, "barrier_eV": {"r²SCAN+rVV10": 0.37, "rev-vdW-DF2": 0.27, "optB88-vdW": 0.36, "HSE06-D3(BJ)": 0.19, "spread": "0.18 eV (49%)"}, "top_eV": {"r²SCAN+rVV10": -1.86, "rev-vdW-DF2": -1.66, "optB88-vdW": -1.95, "HSE06-D3(BJ)": -1.52, "spread": "0.43 eV (23%)"}, "reaction_energy_with_the_by_product_in_the_gas_eV": {"r²SCAN+rVV10": -1.44, "rev-vdW-DF2": -1.42, "optB88-vdW": -1.63, "HSE06-D3(BJ)": -1.49, "spread": "0.21 eV (15%)"}, "the_same_with_the_product_settled_to_a_lower_form_which_the_rates_do_not_use_eV": {"r²SCAN+rVV10": -1.55, "rev-vdW-DF2": -1.49, "optB88-vdW": -1.7, "HSE06-D3(BJ)": -1.56, "spread": "0.21 eV (14%)"}, "desorption_barrier_of_the_by_product_eV": {"r²SCAN+rVV10": 1.01, "rev-vdW-DF2": 0.9, "optB88-vdW": 1.03, "HSE06-D3(BJ)": 0.85, "spread": "0.18 eV (18%)"}, "vibrations": "calculated", "log10_prefactor_per_second_at_250_C": 12.0, "notes_on_the_results": {"doubts": ["Another proposed path, which might be lower, came to nothing in DFT."]}}, "log10_rate_of_the_fastest_reaction_per_site_per_second": {"r²SCAN+rVV10": [4.2, 4.1, 4.1], "rev-vdW-DF2": [4.2, 4.1, 4.1], "optB88-vdW": [4.2, 4.1, 4.1], "HSE06-D3(BJ)": [4.2, 4.1, 4.1], "spread": [0.0, 0.0, 0.0]}, "other_reactions": [{"equation": "Mo(NMe₂)₄ → Mo(NMe₂)₃* + NMe₂*", "doubts": ["Some of these results are doubtful; see the notes after them."], "r²SCAN+rVV10": {"top_eV": -1.52, "reaction_energy_eV": -2.12}, "notes_on_the_results": {"doubts": ["Its top is a constrained structure, and no saddle.", "At 250 °C its product mostly falls back."]}}], "notes_on_the_results": {"doubts": ["In r²SCAN+rVV10 both the bound molecule and the face have gained spin, so an electron has probably moved between them, and the binding includes that.", "D3's coefficients for W switch near these structures, by a step of about 0.13 eV for each such atom, so HSE06-D3(BJ)'s values are less sure."]}}, "SiO₂": {"cell": "1.45 nm², 101 atoms before the gas, 1×1 k-points and 540 eV", "whole_molecule": {"held_by": "2 hydrogen bonds between its N and the face's H", "shortest_distances_Å": {"its N to the face's H": 1.6}, "bader_charge_of_the_bound_molecule_e": 0.19, "binding_energy_eV": {"r²SCAN+rVV10": -1.38, "rev-vdW-DF2": -1.27, "HSE06-D3(BJ)": -1.42, "ωB97M-V": -1.3}, "vibrations": "calculated", "desorption": {"log10_prefactor_per_second_at_250_C": 19.6, "log10_rate_constant_per_second": {"r²SCAN+rVV10": [4.1, 7.1, 9.1], "rev-vdW-DF2": [5.4, 10.0], "optB88-vdW": [1.8, 5.2, 7.5], "HSE06-D3(BJ)": [3.7, 6.7, 8.8], "ωB97M-V": [5.1, 7.9, 9.8]}}}, "fastest_reaction_by_r²SCAN+rVV10_at_250_C": {"equation": "O–H* + Mo(NMe₂)₄ → O–Mo(NMe₂)₃* + HNMe₂", "doubts": ["Some of these results are doubtful; see the notes after them."], "sort": "exchange of its NMe₂ with the face's O–H", "reaction_energy_with_the_by_product_in_the_gas_eV": {"r²SCAN+rVV10": -1.19, "rev-vdW-DF2": -1.06, "optB88-vdW": -1.35, "HSE06-D3(BJ)": -1.28, "ωB97M-V": -1.29, "spread": "0.29 eV (24%)"}, "desorption_barrier_of_the_by_product_eV": {"r²SCAN+rVV10": 0.58, "rev-vdW-DF2": 0.45, "optB88-vdW": 0.6, "HSE06-D3(BJ)": 0.39, "ωB97M-V": 0.6, "spread": "0.21 eV (36%)"}, "vibrations": "calculated", "notes_on_the_results": {"doubts": ["No barrier was found on the path to its product, so its rate is an upper limit."]}}, "log10_rate_of_the_fastest_reaction_per_site_per_second": {"r²SCAN+rVV10": [4.2, 4.1, 4.1], "rev-vdW-DF2": [4.2, 4.1, 4.1], "optB88-vdW": [4.2, 4.1, 4.1], "HSE06-D3(BJ)": [4.2, 4.1, 4.1], "ωB97M-V": [4.2, 4.1, 4.1], "spread": [0.0, 0.0, 0.0]}}}, "co_reactant_on_the_clean_surface": {"oxidised W": {"cell": "1.46 nm², 105 atoms before the gas, 1×1 k-points and 540 eV", "doubts": ["Some of these results are doubtful; see the notes after them."], "whole_molecule": {"held_by": "no bond or hydrogen bond, going by distances", "shortest_distances_Å": {"its H to the face's H": 2.03}, "bader_charge_of_the_bound_molecule_e": 0.01, "binding_energy_eV": {"r²SCAN+rVV10": -0.1, "rev-vdW-DF2": -0.09, "optB88-vdW": -0.11, "HSE06-D3(BJ)": -0.12, "ωB97M-V": -0.1, "spread": "0.03 eV (30%)"}, "vibrations": "calculated", "desorption": {"log10_rate_constant_per_second": {"r²SCAN+rVV10": ["at once", "at once", "at once"], "rev-vdW-DF2": ["at once", "at once", "at once"], "optB88-vdW": ["at once", "at once", "at once"], "HSE06-D3(BJ)": [12.9, 13.0, 13.0], "ωB97M-V": ["at once", "at once", "at once"]}}}, "fastest_reaction_by_r²SCAN+rVV10_at_250_C": {"equation": "OH* + H₂ → H* + H₂O", "doubts": ["Some of these results are doubtful; see the notes after them."], "sort": "condensation of its H–H with the face's O–H group", "lengths_at_its_top_Å": {"H–H, parting": 0.91, "H–O, forming": 1.34, "W–H, forming": 1.92}, "barrier_eV": {"rev-vdW-DF2": 1.65, "optB88-vdW": 1.72, "HSE06-D3(BJ)": 1.66, "ωB97M-V": 1.85}, "top_eV": {"rev-vdW-DF2": 1.56, "optB88-vdW": 1.61, "HSE06-D3(BJ)": 1.53, "ωB97M-V": 1.75}, "reaction_energy_with_the_by_product_in_the_gas_eV": {"r²SCAN+rVV10": 1.24, "rev-vdW-DF2": 1.17, "optB88-vdW": 1.23, "HSE06-D3(BJ)": 0.98, "ωB97M-V": 1.02, "spread": "0.26 eV (21%)"}, "vibrations": "calculated and estimated", "notes_on_the_results": {"doubts": ["A constrained structure stands in for its transition state, so its rate is rough."]}}, "other_reactions": [{"equation": "H₂ → H* + H*", "r²SCAN+rVV10": {"top_eV": 1.65, "reaction_energy_eV": 0.95}, "notes_on_the_results": {"doubts": ["At 250 °C its product mostly falls back."]}}], "notes_on_the_results": {"doubts": ["D3's coefficients for W switch near these structures, by a step of about 0.12 eV for each such atom, so HSE06-D3(BJ)'s values are less sure."]}}}, "co_reactant_on_what_the_precursor_leaves_at_250_C": {"oxidised W": {"the_fragment": "It's the product of O–H* + Mo(NMe₂)₄ → O–Mo(NMe₂)₃* + HNMe₂. The fragment is taken as given. By r²SCAN+rVV10 at 250 °C and 10 Pa it forms at 10^4.1 s⁻¹ for each site. That first reaction has doubts of its own. An atom that is called the face's may be the fragment's.", "cell": "1.46 nm², 132 atoms before the gas, 1×1 k-points and 540 eV", "doubts": ["Some of these results are doubtful; see the notes after them."], "whole_molecule": {"held_by": "no bond or hydrogen bond, going by distances", "shortest_distances_Å": {"its H to the face's W": 3.48}, "bader_charge_of_the_bound_molecule_e": 0.0, "binding_energy_eV": {"r²SCAN+rVV10": -0.09, "rev-vdW-DF2": -0.07, "optB88-vdW": -0.1, "HSE06-D3(BJ)": -0.1, "spread": "0.03 eV"}, "vibrations": "calculated", "desorption": {"log10_prefactor_per_second_at_250_C": 12.6, "log10_rate_constant_per_second": {"r²SCAN+rVV10": [12.6, 12.6, 12.6], "rev-vdW-DF2": [12.8, 12.8, 12.7], "optB88-vdW": [12.4, 12.5, 12.5], "HSE06-D3(BJ)": [12.4, 12.4, 12.5], "spread": [0.4, 0.4, 0.2]}}}, "fastest_reaction_by_r²SCAN+rVV10_at_250_C": {"equation": "Mo(NMe₂)₃* + H₂ → MoH(NMe₂)₂* + HNMe₂", "sort": "transfer of its hydrogen to the fragment's NMe₂", "lengths_at_its_top_Å": {"H–H, parting": 1.01, "H–N, forming": 1.38, "Mo–H, forming": 1.91}, "barrier_eV": {"r²SCAN+rVV10": 0.93, "rev-vdW-DF2": 0.94, "optB88-vdW": 1.01, "HSE06-D3(BJ)": 1.03, "spread": "0.10 eV (11%)"}, "top_eV": {"r²SCAN+rVV10": 0.85, "rev-vdW-DF2": 0.87, "optB88-vdW": 0.91, "HSE06-D3(BJ)": 0.93, "spread": "0.08 eV (9%)"}, "reaction_energy_with_the_by_product_in_the_gas_eV": {"r²SCAN+rVV10": 0.93, "rev-vdW-DF2": 1.09, "optB88-vdW": 1.16, "HSE06-D3(BJ)": 0.77, "spread": "0.39 eV (42%)"}, "desorption_barrier_of_the_by_product_eV": {"r²SCAN+rVV10": 1.12, "rev-vdW-DF2": 1.19, "optB88-vdW": 1.29, "HSE06-D3(BJ)": 1.03, "spread": "0.26 eV (23%)"}, "vibrations": "calculated", "log10_prefactor_per_second_at_250_C": 9.9}, "log10_rate_of_the_fastest_reaction_per_site_per_second": {"r²SCAN+rVV10": [-7.3, -5.3, -3.9], "rev-vdW-DF2": [-7.6, -5.5, -4.1], "optB88-vdW": [-5.9, -4.4], "HSE06-D3(BJ)": [-8.3, -6.1, -4.6]}, "notes_on_the_results": {"doubts": ["D3's coefficients for W switch near these structures, by a step of about 0.11 eV for each such atom, so HSE06-D3(BJ)'s values are less sure."]}}, "SiO₂": {"the_fragment": "It's the product of O–H* + Mo(NMe₂)₄ → O–Mo(NMe₂)₃* + HNMe₂. The fragment is taken as given. By r²SCAN+rVV10 at 250 °C and 10 Pa it forms at 10^4.1 s⁻¹ for each site. An atom that is called the face's may be the fragment's.", "cell": "1.45 nm², 128 atoms before the gas, 1×1 k-points and 540 eV", "doubts": ["Some of these results are doubtful; see the notes after them."], "whole_molecule": {"held_by": "2 bonds between its H and the face's Mo", "shortest_distances_Å": {"its H to the face's Mo": 1.76}, "its_most_stretched_bond": "H–H, by 23%", "bader_charge_of_the_bound_molecule_e": -0.16, "binding_energy_eV": {"r²SCAN+rVV10": -0.18, "rev-vdW-DF2": -0.11, "optB88-vdW": -0.09, "HSE06-D3(BJ)": 0.1, "ωB97M-V": 0.13, "spread": "0.31 eV (172%)"}, "vibrations": "calculated", "desorption": {"log10_rate_constant_per_second": {"r²SCAN+rVV10": ["at once", "at once", "at once"], "rev-vdW-DF2": ["at once", "at once", "at once"], "optB88-vdW": ["at once", "at once", "at once"], "HSE06-D3(BJ)": ["at once", "at once", "at once"], "ωB97M-V": ["at once", "at once", "at once"]}}}, "fastest_reaction_by_r²SCAN+rVV10_at_250_C": {"equation": "Mo(NMe₂)₃* + H₂ → MoH(NMe₂)₂* + HNMe₂", "sort": "transfer of its hydrogen to the fragment's NMe₂", "lengths_at_its_top_Å": {"H–H, parting": 1.09, "H–N, forming": 1.28, "Mo–H, forming": 1.83}, "barrier_eV": {"r²SCAN+rVV10": 1.02, "rev-vdW-DF2": 1.05, "optB88-vdW": 1.08, "HSE06-D3(BJ)": 0.81, "ωB97M-V": 0.79, "spread": "0.29 eV (28%)"}, "top_eV": {"r²SCAN+rVV10": 0.84, "rev-vdW-DF2": 0.93, "optB88-vdW": 0.99, "HSE06-D3(BJ)": 0.91, "ωB97M-V": 0.92, "spread": "0.15 eV (18%)"}, "reaction_energy_with_the_by_product_in_the_gas_eV": {"r²SCAN+rVV10": 0.84, "rev-vdW-DF2": 0.89, "optB88-vdW": 0.98, "HSE06-D3(BJ)": 0.77, "ωB97M-V": 0.74, "spread": "0.24 eV (29%)"}, "desorption_barrier_of_the_by_product_eV": {"r²SCAN+rVV10": 0.76, "rev-vdW-DF2": 0.66, "optB88-vdW": 0.7, "HSE06-D3(BJ)": 0.56, "ωB97M-V": 0.8, "spread": "0.24 eV (32%)"}, "vibrations": "calculated", "log10_prefactor_per_second_at_250_C": 13.8}, "log10_rate_of_the_fastest_reaction_per_site_per_second": {"r²SCAN+rVV10": [-6.8, -4.7, -3.3], "rev-vdW-DF2": [-8.0, -5.7, -4.2], "optB88-vdW": [-8.6, -6.2, -4.6], "HSE06-D3(BJ)": [-7.6, -5.4, -3.9], "ωB97M-V": [-7.8, -5.6, -4.1], "spread": [1.8, 1.5, 1.3]}, "notes_on_the_results": {"doubts": ["The bound molecule has a bond far longer than in the gas (H–H, by 23%), so it's only loosely called whole.", "D3's coefficients for Mo switch near these structures, by a step of about 0.09 eV for each such atom, so HSE06-D3(BJ)'s values are less sure."]}}}, "comparison": {"about": "These are calculated steps on ideal slabs, and no forecast of whether or where a film grows, even where the methods agree. A rule that we built on such steps called 22 of 50 published cases of selective deposition rightly (44%), where always saying “no selectivity” gets 25. What follows comes from the same states as the rates above. The precursor's uptake is how often an empty site gains it for at least a second. Where the bound molecule stays that long, every collision is assumed to count, less any that a calculated saddle before that state turns back. Otherwise it's the collisions times the chance of its likeliest reaction that leaves its central atom there. It has a range where a product can fall back or carry that atom off, or where the whole molecule, if it ignored its neighbours, would fill most sites but leaves within a second, as the further step that uses that state up takes a second or no time. Where r²SCAN+rVV10 has a by-product leave within that second, its calculated exit is the further step, and gives no range.", "log10_of_the_precursor's_uptake_on_oxidised W_over_that_on_SiO₂": {"r²SCAN+rVV10": [0.0, 0.0, 0.0], "rev-vdW-DF2": [0.0, 0.0, 0.0], "optB88-vdW": [0.0, 0.0, 0.0], "HSE06-D3(BJ)": [0.0, 0.0, 0.0], "spread": [0.0, 0.0, 0.0]}, "at_250_C": "By r²SCAN+rVV10, on oxidised W the precursor binds by 2.2 eV and stays, and is assumed to be taken up at every collision, which is an upper limit, as any barrier on its way in is left out. On SiO₂ the precursor is taken up by reacting (O–H* + Mo(NMe₂)₄ → O–Mo(NMe₂)₃* + HNMe₂), at about 10^4 s⁻¹. On SiO₂ DFT didn't search for a barrier on the way to that path's start, so the rate may be too high. Its calculated uptake is within tenfold on the two by all 4 methods. It's over 1 s⁻¹ on both by all 4 methods."}}